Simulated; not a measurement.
{"formula": "ScMg2CBi", "space_group": "P4/mmm", "property": "relaxed structure and formation energy", "method": {"name": "r²SCAN", "program": "our DFT code", "known_error": "On compounds other than oxides and halides in our tests, it missed measured formation enthalpies by 0.06 eV per atom and volumes by 1.6% on average. Its competing phases and elements may have used any of our builds. Put on one zero, their energies agreed within 0.13 meV per atom in nine of ten, but about one magnetic run in fifty ended in another state."}, "notes": ["A learned potential took the relaxation's first steps, and DFT finished it. No distortion of lower symmetry was looked for, except any that an order of spins or orbitals brings, so the crystal may be unstable against one.", "The values with spin–orbit coupling rest on a further run, with no atom moved. All the others leave it out. In our tests on six compounds, our DFT code and VASP differed by 0.01 eV per atom on average in the coupling's effect on the formation energy.", "The hull is built from a list of measured and predicted phases of these elements, in the same method. Most of those were relaxed by a learned potential and then loosely by DFT, which in a few left the potential's cell as it was.", "In our tests the cohesive energies of 22 transition metals missed by 0.4 eV per atom on average, and a compound carries its elements' errors in proportion.", "Without spin–orbit coupling, which lowers free atoms of Tl, Pb, Bi and Po, the cohesive energy is too high.", "The states at the Fermi level are averaged over about 0.1 eV.", "Our list of phases has no other structure of this formula, so none was compared."], "values": {"formation_energy_eV_per_atom": -0.408, "energy_above_hull_meV_per_atom": 2, "cohesive_energy_eV_per_atom": 3.88, "band_gap_eV": 0.0, "states_at_fermi_level_per_eV_per_atom": 0.09, "unenhanced_sommerfeld_coefficient_mJ_per_K2_per_mol_of_atoms": 0.22, "density_g_per_cm3": 5.71, "volume_Å3_per_atom": 18.29, "magnetic_order": "none", "formation_energy_with_spin_orbit_eV_per_atom": -0.393, "band_gap_with_spin_orbit_eV": 0.0, "states_at_fermi_level_with_spin_orbit_per_eV_per_atom": 0.09, "dimensions_of_bonding": 3, "is_polar": false, "nearest_neighbours_Å": {"Mg–C": 2.22, "Sc–C": 2.31, "Sc–Bi": 3.15}, "neighbours": {"Sc": "2 C at 2.31 Å (180° apart), 4 Bi at 3.15 Å and 8 Mg at 3.21 Å", "Mg": "2 C at 2.22 Å (180° apart), 4 Mg at 3.15 Å, 4 Sc at 3.21 Å and 4 Bi at 3.21 Å", "C": "4 Mg at 2.22 Å and 2 Sc at 2.31 Å [CMg₄Sc₂ octahedron]", "Bi": "4 Sc at 3.15 Å and 8 Mg at 3.21 Å [cuboctahedron]"}, "lowest_mixture_of_other_formulas": [{"formula": "Mg3Bi2", "space_group": "Ia-3", "share_of_atoms": 0.4, "formation_energy_eV_per_atom": -0.324, "structure_is_from": "the Materials Project"}, {"formula": "Sc3C4", "space_group": "P4/mnc", "share_of_atoms": 0.28, "formation_energy_eV_per_atom": -0.554, "structure_is_from": "the Materials Project"}, {"formula": "Sc2CBi", "space_group": "P6_3/mmc", "share_of_atoms": 0.16, "formation_energy_eV_per_atom": -0.779, "structure_is_from": "OQMD"}, {"formula": "Mg", "share_of_atoms": 0.16}], "energy_above_that_mixture_meV_per_atom": 2}, "structure": {"cell": {"a": 4.448, "c": 4.622}, "sites": [["Sc", "1a", 0, 0, 0], ["Mg", "2e", 0, 0.5, 0.5], ["C", "1b", 0, 0, 0.5], ["Bi", "1c", 0.5, 0.5, 0]], "relaxed_in": "r²SCAN", "before_relaxation": {"source": "a calculated one from the Alexandria database", "space_group": "P4/mmm", "cell": {"a": 4.484, "c": 4.641}, "sites": [["Sc", "1a", 0, 0, 0], ["Mg", "2e", 0, 0.5, 0.5], ["C", "1b", 0, 0, 0.5], ["Bi", "1c", 0.5, 0.5, 0]]}}, "notes_on_the_results": {"notes": ["The formation energy is relative to hcp Sc (ferromagnetic in r²SCAN, unlike the real metal; the moments lower that metal by about 40 meV per Sc atom), hcp Mg, graphite and rhombohedral Bi.", "The relaxed crystal is itself among the listed phases, one from Alexandria.", "No moments survive from a start with parallel spins.", "Its electrons could fill whole bands, but these overlap the next by at least 0.95 eV."]}, "run_times": {"relaxation_and_ground_state": ["The learned potential PET-MAD, first guess at the structure, which DFT may not use (5 atoms): 10 s on 4 vCPUs (Intel Xeon).", "Our DFT code, r²SCAN single point, 4 runs (5 atoms): from 10 s (5×5×5 k-mesh, spin-polarised) to 13 s (320 k-points, spin-polarised, light settings) on 4 vCPUs (Intel Xeon), summing to 44 s.", "Our DFT code, r²SCAN relaxation (5 atoms, 392 k-points, 4 steps): 20 s on 4 vCPUs (Intel Xeon).", "Our DFT code, r²SCAN single point with band energies (5 atoms, 490 k-points, bands at 228 k-points): 17 s on 4 vCPUs (Intel Xeon).", "Our DFT code, r²SCAN single point with density of states (5 atoms, 250 k-points, 2,000-point k-mesh for the density of states): 12 s on 4 vCPUs (Intel Xeon).", "Our DFT code, r²SCAN+SOC single point with density of states (5 atoms, 250 k-points, 2,000-point k-mesh for the density of states): 13 s on 16 vCPUs (AMD EPYC).", "Together these used 10 vCPU-minutes."]}}